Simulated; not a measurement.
{"material": "amorphous Sc₁O₁.₀₉N₀.₂₇ on SiGe", "family": "amorphous insulators on silicon, germanium and other cubic channels", "design": {"channel": "SiGe", "host": "Sc", "guest": null, "share": 0.3, "nitrogen": 0.2}, "what": "one periodic stack of amorphous Sc₁O₁.₀₉N₀.₂₇ and SiGe(001), with two interfaces", "formula": "Sc54Ge44N18O70Si44", "method": "A stack is periodic, with two abrupt interfaces on SiGe(001), and has no native oxide, interlayer, hydrogen or fixed charge. The insulator has just enough extra anions to take the electrons of the faces' cut bonds. The channel is an unstrained, ordered cell of eight atoms, and not a random alloy. The insulator was melted and quenched between the faces by the learned potential PET-MAD, with every mass set to 25 u, under restraints that keep the channel whole, its back bonds free of anions, the anions apart and the film unpolarised. Then r²SCAN relaxed it for up to about eight steps at one k-point, with the channel's inner planes held, and lined up the two sides by the potentials at their atoms. The insulator's edges are medians over 6 cells of the glass alone, which PET-MAD quenched and r²SCAN relaxed. They are from PBE0 with 1/ε∞ of exact exchange, in one snapshot of PET-MAD's zero-point and 300 K vibrations. The channel's edges are HSE06's at r²SCAN's lattice, with the valence edge raised as spin–orbit coupling raises r²SCAN's. The code is our DFT code, but for the channel's lattice and spin–orbit shift and the glass's ε∞, which are VASP's.", "check_against_measurements": {"summary": "This method failed its check, against internal photoemission from one group on 12 channels and photoemission from seven groups on silicon. Between channels, a change in the insulator's conduction edge over the channel's valence edge was 0.68 eV off (root mean square), where 0.5 was allowed and predicting no change gives 0.70. A change of insulator was 0.69 eV off for electrons, against 0.64, and 0.87 for holes, against 0.92. Without silica, both were about twice as far off as predicting no change. Against internal photoemission, the conduction edges of insulators other than silica lay 0.5 eV too low on silicon, on average, and 0.5 eV too high on germanium. Barriers for holes were 0.7 eV too high on average, and Al₂O₃'s and HfO₂'s on silicon 0.9 to 2.3 eV too high. Nine of the alloy channels weren't compared, SiGe among them. The channel's gap, which the barrier for electrons subtracts, is unchecked, as are the density, the permittivity and the bonds.", "properties": {}}, "caveats": ["The potential feels no long-range field, and it sets where the ions near the interface end up, and so the interface's dipole. Melting eight pairs again in r²SCAN moved their mean barriers by up to 0.7 eV, and the standard errors leave that out.", "A stack has a gap if r²SCAN gives it over 0.3 eV at its one k-point. The others are averaged in, and the mean is unsound if they are the majority.", "By our own rule, a cell is partly crystallised if its cations' strongest Bragg peak is over half a perfect crystal's. Glassy ones have 0.15 to 0.4 of it, and some lie between.", "The hybrid's gaps of these glasses can miss those of real films by about 2 eV either way. Silica's is 9.9 eV against a measured 8.9 (Afanas'ev and Stesmans, 2000)."], "this_stack": {"electron_barrier_ev": 1.059, "hole_barrier_ev": 2.317, "r2scan_gap_at_one_k_point_ev": 0.544}, "mean_of_all_stacks": {"electron_barrier_ev": 1.619, "hole_barrier_ev": 1.759, "percent_with_a_gap": 70.0}, "partly_crystallised": false, "strongest_bragg_peak_of_the_cations": 0.354, "mean_atom_of_the_channel_faces": {"bonds_to_insulator_anions": 1.938, "bonds_to_insulator_cations": 0.125, "bonds_along_the_face": 0.0, "share_with_under_four_bonds": 0.062}, "largest_force_left_ev_angstrom": 0.118, "quench_ps": 13.8, "structure_from_learned_potential": {"lattice_angstrom": [[11.106, 0.0, 0.0], [0.0, 11.106, 0.0], [0.0, 0.0, 30.772]], "sites_fractional": [["Si", 0.0335, 0.0294, 0.4602], ["Ge", 0.2305, 0.2268, 0.4452], ["Si", 0.034, 0.5169, 0.4601], ["Ge", 0.2334, 0.7274, 0.4492], ["Si", 0.5248, 0.0208, 0.4437], ["Ge", 0.7518, 0.2395, 0.4575], ["Si", 0.5284, 0.5133, 0.4513], ["Ge", 0.7431, 0.7197, 0.4484], ["Si", 0.1233, 0.383, 0.4079], ["Ge", 0.3823, 0.1265, 0.4021], ["Si", 0.1191, 0.8802, 0.4103], ["Ge", 0.389, 0.6246, 0.4066], ["Si", 0.6348, 0.376, 0.4077], ["Ge", 0.8931, 0.1271, 0.4104], ["Si", 0.6298, 0.8712, 0.4057], ["Ge", 0.8959, 0.6131, 0.4073], ["Si", 0.0055, 0.2533, 0.3623], ["Ge", 0.2442, 0.9975, 0.3616], ["Si", 0.0042, 0.7535, 0.3626], ["Ge", 0.2526, 0.5023, 0.3621], ["Si", 0.5091, 0.2568, 0.3609], ["Ge", 0.7564, 0.0043, 0.3632], ["Si", 0.5053, 0.7521, 0.3606], ["Ge", 0.7541, 0.5017, 0.3616], ["Si", 0.1223, 0.125, 0.3158], ["Ge", 0.3778, 0.375, 0.3158], ["Si", 0.1223, 0.625, 0.3158], ["Ge", 0.3778, 0.875, 0.3158], ["Si", 0.6223, 0.125, 0.3158], ["Ge", 0.8778, 0.375, 0.3158], ["Si", 0.6223, 0.625, 0.3158], ["Ge", 0.8778, 0.875, 0.3158], ["Si", 0.0027, 0.0, 0.2707], ["Ge", 0.2472, 0.25, 0.2707], ["Si", 0.0027, 0.5, 0.2707], ["Ge", 0.2472, 0.75, 0.2707], ["Si", 0.5027, 0.0, 0.2707], ["Ge", 0.7472, 0.25, 0.2707], ["Si", 0.5027, 0.5, 0.2707], ["Ge", 0.7472, 0.75, 0.2707], ["Si", 0.1223, 0.375, 0.2256], ["Ge", 0.3778, 0.125, 0.2256], ["Si", 0.1223, 0.875, 0.2256], ["Ge", 0.3778, 0.625, 0.2256], ["Si", 0.6223, 0.375, 0.2256], ["Ge", 0.8778, 0.125, 0.2256], ["Si", 0.6223, 0.875, 0.2256], ["Ge", 0.8778, 0.625, 0.2256], ["Si", 0.0027, 0.25, 0.1805], ["Ge", 0.2472, 0.0, 0.1805], ["Si", 0.0027, 0.75, 0.1805], ["Ge", 0.2472, 0.5, 0.1805], ["Si", 0.5027, 0.25, 0.1805], ["Ge", 0.7472, 0.0, 0.1805], ["Si", 0.5027, 0.75, 0.1805], ["Ge", 0.7472, 0.5, 0.1805], ["Si", 0.1223, 0.125, 0.1353], ["Ge", 0.3778, 0.375, 0.1353], ["Si", 0.1223, 0.625, 0.1353], ["Ge", 0.3778, 0.875, 0.1353], ["Si", 0.6223, 0.125, 0.1353], ["Ge", 0.8778, 0.375, 0.1353], ["Si", 0.6223, 0.625, 0.1353], ["Ge", 0.8778, 0.875, 0.1353], ["Si", 0.0048, 0.0017, 0.0893], ["Ge", 0.2509, 0.2474, 0.087], ["Si", 0.0032, 0.5044, 0.0907], ["Ge", 0.2458, 0.7489, 0.0873], ["Si", 0.503, 0.006, 0.0881], ["Ge", 0.7425, 0.2498, 0.0869], ["Si", 0.4991, 0.505, 0.0868], ["Ge", 0.7456, 0.7515, 0.0886], ["Si", 0.1227, 0.3825, 0.0454], ["Ge", 0.3856, 0.1277, 0.0375], ["Si", 0.1248, 0.8814, 0.0422], ["Ge", 0.3749, 0.6297, 0.0378], ["Si", 0.6165, 0.3804, 0.0395], ["Ge", 0.8787, 0.1216, 0.0434], ["Si", 0.6247, 0.8838, 0.0432], ["Ge", 0.893, 0.6402, 0.0451], ["Si", 0.9855, 0.2706, 0.0041], ["Ge", 0.2626, 0.9857, 0.9904], ["Si", 0.9949, 0.7771, 0.9938], ["Ge", 0.2449, 0.4887, 0.9894], ["Si", 0.4801, 0.2818, 0.9889], ["Ge", 0.777, 0.9797, 0.9931], ["Si", 0.4846, 0.7839, 0.9976], ["Ge", 0.7782, 0.4963, 0.0027], ["O", 0.4881, 0.0039, 0.5791], ["Sc", 0.3887, 0.1813, 0.5992], ["Sc", 0.2207, 0.6987, 0.684], ["Sc", 0.956, 0.6275, 0.6168], ["N", 0.9563, 0.965, 0.5907], ["O", 0.6082, 0.3658, 0.8064], ["O", 0.076, 0.9285, 0.7585], ["O", 0.4495, 0.9457, 0.7463], ["Sc", 0.9663, 0.5003, 0.7291], ["Sc", 0.6575, 0.9012, 0.5923], ["O", 0.9634, 0.4414, 0.4966], ["O", 0.8025, 0.7443, 0.5009], ["N", 0.6427, 0.7518, 0.7432], ["O", 0.8066, 0.4138, 0.7411], ["Sc", 0.9228, 0.4155, 0.9201], ["Sc", 0.2315, 0.4271, 0.6135], ["N", 0.6428, 0.1447, 0.724], ["O", 0.9936, 0.2295, 0.5723], ["N", 0.2128, 0.479, 0.9298], ["O", 0.0514, 0.7349, 0.6631], ["N", 0.0568, 0.7349, 0.5723], ["O", 0.8831, 0.3699, 0.9865], ["O", 0.4443, 0.1721, 0.7949], ["O", 0.2511, 0.124, 0.7346], ["Sc", 0.4036, 0.9218, 0.6372], ["O", 0.8209, 0.5334, 0.5728], ["Sc", 0.1471, 0.6436, 0.9034], ["N", 0.9546, 0.032, 0.8705], ["O", 0.5656, 0.7351, 0.9583], ["Sc", 0.9689, 0.6481, 0.8227], ["O", 0.7886, 0.6057, 0.8224], ["N", 0.2539, 0.9768, 0.8243], ["Sc", 0.7376, 0.5974, 0.8894], ["O", 0.0672, 0.772, 0.8588], ["Sc", 0.9872, 0.2957, 0.6424], ["O", 0.8704, 0.1719, 0.6768], ["Sc", 0.1054, 0.3985, 0.8434], ["N", 0.5088, 0.2622, 0.9344], ["O", 0.7834, 0.7634, 0.5902], ["O", 0.7712, 0.4, 0.8768], ["O", 0.8935, 0.8184, 0.7974], ["Sc", 0.4319, 0.3716, 0.7909], ["O", 0.816, 0.3281, 0.6165], ["O", 0.7296, 0.0621, 0.6174], ["O", 0.5737, 0.527, 0.5757], ["O", 0.7949, 0.5412, 0.9472], ["Sc", 0.8595, 0.0889, 0.5562], ["Sc", 0.8802, 0.3697, 0.5493], ["O", 0.5096, 0.2422, 0.5563], ["O", 0.9918, 0.5409, 0.881], ["O", 0.0305, 0.6599, 0.7568], ["Sc", 0.5766, 0.0947, 0.9141], ["O", 0.5749, 0.5898, 0.6586], ["O", 0.2802, 0.7339, 0.7467], ["O", 0.3295, 0.793, 0.5904], ["N", 0.2595, 0.8851, 0.6757], ["Sc", 0.4195, 0.8701, 0.538], ["Sc", 0.0439, 0.9211, 0.8255], ["Sc", 0.5985, 0.1117, 0.5274], ["O", 0.4103, 0.1022, 0.6601], ["O", 0.2138, 0.2363, 0.8707], ["O", 0.4007, 0.5499, 0.7823], ["N", 0.6559, 0.9757, 0.799], ["Sc", 0.4769, 0.9501, 0.8173], ["Sc", 0.8566, 0.2456, 0.7369], ["O", 0.4582, 0.4427, 0.4887], ["Sc", 0.8402, 0.178, 0.8653], ["Sc", 0.449, 0.1452, 0.7239], ["Sc", 0.1113, 0.8773, 0.6185], ["Sc", 0.1984, 0.3225, 0.7225], ["Sc", 0.1464, 0.1546, 0.5519], ["O", 0.9597, 0.9817, 0.5021], ["O", 0.986, 0.4607, 0.7967], ["O", 0.3272, 0.7272, 0.8928], ["Sc", 0.536, 0.7694, 0.8964], ["O", 0.313, 0.5408, 0.5674], ["O", 0.3991, 0.359, 0.6224], ["N", 0.562, 0.5689, 0.8842], ["N", 0.2134, 0.019, 0.9352], ["O", 0.5539, 0.7646, 0.5563], ["O", 0.631, 0.6084, 0.4719], ["Sc", 0.6976, 0.2023, 0.6575], ["O", 0.7238, 0.7857, 0.8804], ["O", 0.3523, 0.3584, 0.9833], ["O", 0.0542, 0.0057, 0.6674], ["N", 0.7347, 0.0375, 0.9377], ["O", 0.5597, 0.8296, 0.646], ["N", 0.7704, 0.2395, 0.5164], ["Sc", 0.2131, 0.5803, 0.7734], ["Sc", 0.9185, 0.8327, 0.5458], ["Sc", 0.3985, 0.5915, 0.853], ["O", 0.8221, 0.2248, 0.801], ["O", 0.8307, 0.5879, 0.667], ["O", 0.1776, 0.2667, 0.6545], ["Sc", 0.2095, 0.0833, 0.669], ["O", 0.7208, 0.9827, 0.5373], ["O", 0.2615, 0.2853, 0.5617], ["Sc", 0.6925, 0.719, 0.682], ["O", 0.3312, 0.579, 0.6525], ["Sc", 0.6444, 0.9467, 0.735], ["N", 0.4995, 0.7661, 0.8238], ["O", 0.1988, 0.5612, 0.8376], ["Sc", 0.4704, 0.7185, 0.7627], ["O", 0.6212, 0.1274, 0.458], ["O", 0.0743, 0.7066, 0.9577], ["O", 0.0483, 0.4634, 0.6189], ["O", 0.3839, 0.8759, 0.9759], ["O", 0.2362, 0.0511, 0.5975], ["O", 0.8114, 0.8782, 0.6951], ["O", 0.4728, 0.9913, 0.4916], ["N", 0.1367, 0.6179, 0.4775], ["Sc", 0.4448, 0.4118, 0.5518], ["Sc", 0.8839, 0.9992, 0.6521], ["Sc", 0.2669, 0.1576, 0.8122], ["N", 0.1432, 0.1265, 0.4794], ["Sc", 0.4596, 0.6535, 0.608], ["O", 0.398, 0.3328, 0.7233], ["Sc", 0.7867, 0.4263, 0.8074], ["O", 0.4736, 0.9562, 0.8861], ["O", 0.0401, 0.2329, 0.9574], ["O", 0.0111, 0.3264, 0.7125], ["Sc", 0.4646, 0.4422, 0.6746], ["Sc", 0.6411, 0.1669, 0.7964], ["O", 0.6128, 0.3559, 0.6601], ["N", 0.8895, 0.8677, 0.9712], ["Sc", 0.8441, 0.911, 0.9086], ["O", 0.6487, 0.1812, 0.8642], ["Sc", 0.2559, 0.9233, 0.7477], ["Sc", 0.7072, 0.7862, 0.8096], ["Sc", 0.0897, 0.1332, 0.9069], ["Sc", 0.9589, 0.8181, 0.7347], ["Sc", 0.7136, 0.4793, 0.6284], ["Sc", 0.5835, 0.3735, 0.8792], ["O", 0.2962, 0.7869, 0.4995], ["O", 0.1704, 0.5039, 0.7162], ["O", 0.9815, 0.2885, 0.8762], ["O", 0.2209, 0.3373, 0.789], ["Sc", 0.2919, 0.9091, 0.8897], ["Sc", 0.2059, 0.6731, 0.5425], ["Sc", 0.6979, 0.6486, 0.5453], ["Sc", 0.3223, 0.3336, 0.9141], ["O", 0.4043, 0.3931, 0.8574]]}, "structure_after_r2scan": {"lattice_angstrom": [[11.106, 0.0, 0.0], [0.0, 11.106, 0.0], [0.0, 0.0, 30.772]], "sites_fractional": [["Si", 0.0245, 0.0231, 0.4617], ["Ge", 0.2192, 0.2131, 0.4445], ["Si", 0.0238, 0.5079, 0.4607], ["Ge", 0.2235, 0.72, 0.4508], ["Si", 0.5177, 0.0118, 0.4453], ["Ge", 0.7411, 0.2332, 0.4587], ["Si", 0.5215, 0.5097, 0.452], ["Ge", 0.7351, 0.7165, 0.45], ["Si", 0.1185, 0.3759, 0.4087], ["Ge", 0.3795, 0.1214, 0.4031], ["Si", 0.1131, 0.8736, 0.4121], ["Ge", 0.3817, 0.6222, 0.408], ["Si", 0.6291, 0.3722, 0.4089], ["Ge", 0.8871, 0.1242, 0.4119], ["Si", 0.6245, 0.8656, 0.4068], ["Ge", 0.888, 0.6112, 0.4089], ["Si", 0.0004, 0.2489, 0.3622], ["Ge", 0.2381, 0.9931, 0.3623], ["Si", 0.9994, 0.7499, 0.3627], ["Ge", 0.2483, 0.4977, 0.3624], ["Si", 0.5054, 0.2533, 0.3612], ["Ge", 0.7524, 0.0003, 0.3637], ["Si", 0.5, 0.7477, 0.361], ["Ge", 0.7494, 0.4976, 0.3618], ["Si", 0.1223, 0.125, 0.3158], ["Ge", 0.3778, 0.375, 0.3158], ["Si", 0.1223, 0.625, 0.3158], ["Ge", 0.3778, 0.875, 0.3158], ["Si", 0.6223, 0.125, 0.3158], ["Ge", 0.8778, 0.375, 0.3158], ["Si", 0.6223, 0.625, 0.3158], ["Ge", 0.8778, 0.875, 0.3158], ["Si", 0.0027, 0.0, 0.2707], ["Ge", 0.2472, 0.25, 0.2707], ["Si", 0.0027, 0.5, 0.2707], ["Ge", 0.2472, 0.75, 0.2707], ["Si", 0.5027, 0.0, 0.2707], ["Ge", 0.7472, 0.25, 0.2707], ["Si", 0.5027, 0.5, 0.2707], ["Ge", 0.7472, 0.75, 0.2707], ["Si", 0.1223, 0.375, 0.2256], ["Ge", 0.3778, 0.125, 0.2256], ["Si", 0.1223, 0.875, 0.2256], ["Ge", 0.3778, 0.625, 0.2256], ["Si", 0.6223, 0.375, 0.2256], ["Ge", 0.8778, 0.125, 0.2256], ["Si", 0.6223, 0.875, 0.2256], ["Ge", 0.8778, 0.625, 0.2256], ["Si", 0.0027, 0.25, 0.1805], ["Ge", 0.2472, 0.0, 0.1805], ["Si", 0.0027, 0.75, 0.1805], ["Ge", 0.2472, 0.5, 0.1805], ["Si", 0.5027, 0.25, 0.1805], ["Ge", 0.7472, 0.0, 0.1805], ["Si", 0.5027, 0.75, 0.1805], ["Ge", 0.7472, 0.5, 0.1805], ["Si", 0.1223, 0.125, 0.1353], ["Ge", 0.3778, 0.375, 0.1353], ["Si", 0.1223, 0.625, 0.1353], ["Ge", 0.3778, 0.875, 0.1353], ["Si", 0.6223, 0.125, 0.1353], ["Ge", 0.8778, 0.375, 0.1353], ["Si", 0.6223, 0.625, 0.1353], ["Ge", 0.8778, 0.875, 0.1353], ["Si", 0.0036, 0.0015, 0.0899], ["Ge", 0.2513, 0.2467, 0.088], ["Si", 0.0023, 0.504, 0.0915], ["Ge", 0.2457, 0.7481, 0.088], ["Si", 0.5024, 0.0045, 0.0889], ["Ge", 0.7425, 0.2491, 0.0879], ["Si", 0.4986, 0.5037, 0.0872], ["Ge", 0.7464, 0.7498, 0.0898], ["Si", 0.1211, 0.3799, 0.0473], ["Ge", 0.3825, 0.1244, 0.0384], ["Si", 0.1214, 0.8781, 0.0434], ["Ge", 0.3732, 0.6267, 0.0386], ["Si", 0.6148, 0.3758, 0.04], ["Ge", 0.8756, 0.12, 0.0443], ["Si", 0.6235, 0.8792, 0.0453], ["Ge", 0.8907, 0.6373, 0.0454], ["Si", 0.986, 0.2676, 0.0065], ["Ge", 0.2585, 0.9816, 0.9927], ["Si", 0.9913, 0.7746, 0.9956], ["Ge", 0.2428, 0.4839, 0.9923], ["Si", 0.4745, 0.2773, 0.9909], ["Ge", 0.7717, 0.9744, 0.996], ["Si", 0.4835, 0.7809, 0.0004], ["Ge", 0.7764, 0.4906, 0.0051], ["O", 0.4733, 0.9939, 0.5819], ["Sc", 0.3712, 0.1702, 0.6004], ["Sc", 0.2051, 0.687, 0.6856], ["Sc", 0.9388, 0.6201, 0.6186], ["N", 0.9495, 0.9621, 0.5922], ["O", 0.5957, 0.3569, 0.8087], ["O", 0.0664, 0.9173, 0.7606], ["O", 0.4364, 0.9373, 0.7479], ["Sc", 0.9557, 0.4909, 0.7317], ["Sc", 0.6435, 0.895, 0.5948], ["O", 0.9539, 0.435, 0.4984], ["O", 0.7903, 0.7401, 0.5034], ["N", 0.6317, 0.7416, 0.745], ["O", 0.7935, 0.4091, 0.743], ["Sc", 0.9071, 0.4124, 0.9206], ["Sc", 0.2159, 0.415, 0.6141], ["N", 0.6308, 0.138, 0.7254], ["O", 0.9782, 0.224, 0.5747], ["N", 0.2113, 0.4757, 0.9332], ["O", 0.0348, 0.7257, 0.6666], ["N", 0.0431, 0.7274, 0.575], ["O", 0.8845, 0.3665, 0.9879], ["O", 0.4322, 0.1627, 0.7968], ["O", 0.2379, 0.1154, 0.7367], ["Sc", 0.394, 0.9129, 0.6408], ["O", 0.8048, 0.5272, 0.5741], ["Sc", 0.1399, 0.6359, 0.9053], ["N", 0.9442, 0.0237, 0.8735], ["O", 0.5615, 0.733, 0.9601], ["Sc", 0.9578, 0.6419, 0.8244], ["O", 0.7771, 0.5997, 0.8252], ["N", 0.2427, 0.9696, 0.826], ["Sc", 0.7232, 0.5927, 0.8915], ["O", 0.0585, 0.7645, 0.8606], ["Sc", 0.9715, 0.2901, 0.6432], ["O", 0.8572, 0.1656, 0.6775], ["Sc", 0.0934, 0.3894, 0.8447], ["N", 0.4996, 0.2547, 0.9364], ["O", 0.7707, 0.7588, 0.5926], ["O", 0.7592, 0.3966, 0.8785], ["O", 0.8831, 0.8099, 0.7989], ["Sc", 0.4203, 0.3631, 0.7927], ["O", 0.7997, 0.3229, 0.6182], ["O", 0.7204, 0.0567, 0.6178], ["O", 0.5579, 0.5144, 0.5758], ["O", 0.7845, 0.5364, 0.9495], ["Sc", 0.8461, 0.0828, 0.5575], ["Sc", 0.8661, 0.3635, 0.5499], ["O", 0.4928, 0.2305, 0.5577], ["O", 0.9839, 0.5345, 0.8836], ["O", 0.0202, 0.6506, 0.7594], ["Sc", 0.5662, 0.0861, 0.9151], ["O", 0.554, 0.5892, 0.6573], ["O", 0.2685, 0.7238, 0.7482], ["O", 0.3169, 0.7839, 0.5938], ["N", 0.2466, 0.8746, 0.6782], ["Sc", 0.4057, 0.8611, 0.5406], ["Sc", 0.0318, 0.9121, 0.8267], ["Sc", 0.5864, 0.1032, 0.5282], ["O", 0.3918, 0.0937, 0.6622], ["O", 0.202, 0.23, 0.8724], ["O", 0.3901, 0.5415, 0.7845], ["N", 0.6424, 0.9675, 0.7995], ["Sc", 0.4638, 0.9419, 0.8177], ["Sc", 0.839, 0.239, 0.7374], ["O", 0.4504, 0.4389, 0.4894], ["Sc", 0.8316, 0.1705, 0.8655], ["Sc", 0.4353, 0.1384, 0.725], ["Sc", 0.1001, 0.8689, 0.62], ["Sc", 0.1842, 0.3131, 0.724], ["Sc", 0.1273, 0.1403, 0.5538], ["O", 0.9508, 0.9794, 0.5047], ["O", 0.9714, 0.4527, 0.7996], ["O", 0.319, 0.7212, 0.8953], ["Sc", 0.5227, 0.7652, 0.8985], ["O", 0.2993, 0.5304, 0.5683], ["O", 0.3841, 0.3477, 0.6241], ["N", 0.5488, 0.5608, 0.8868], ["N", 0.2092, 0.0116, 0.9371], ["O", 0.539, 0.7554, 0.5613], ["O", 0.622, 0.6048, 0.4745], ["Sc", 0.6858, 0.1979, 0.657], ["O", 0.7103, 0.7802, 0.8822], ["O", 0.3479, 0.3541, 0.9865], ["O", 0.0393, 0.9913, 0.6716], ["N", 0.7212, 0.0277, 0.9412], ["O", 0.5606, 0.8478, 0.6548], ["N", 0.757, 0.232, 0.5184], ["Sc", 0.2026, 0.5712, 0.7754], ["Sc", 0.9057, 0.8277, 0.5476], ["Sc", 0.3889, 0.5849, 0.8544], ["O", 0.811, 0.2185, 0.8018], ["O", 0.8114, 0.5811, 0.6676], ["O", 0.1608, 0.2581, 0.6568], ["Sc", 0.1927, 0.0742, 0.6706], ["O", 0.7086, 0.9745, 0.5398], ["O", 0.2418, 0.2722, 0.5648], ["Sc", 0.6787, 0.7129, 0.6825], ["O", 0.3114, 0.5639, 0.6537], ["Sc", 0.6308, 0.9378, 0.7335], ["N", 0.4874, 0.7568, 0.8253], ["O", 0.1884, 0.5513, 0.8401], ["Sc", 0.4587, 0.7094, 0.7639], ["O", 0.6121, 0.1199, 0.4601], ["O", 0.0705, 0.7033, 0.9599], ["O", 0.0337, 0.4576, 0.6221], ["O", 0.3825, 0.8747, 0.9808], ["O", 0.2183, 0.0406, 0.6004], ["O", 0.8005, 0.8719, 0.6978], ["O", 0.4667, 0.9794, 0.4934], ["N", 0.1259, 0.6094, 0.4792], ["Sc", 0.4316, 0.4001, 0.5511], ["Sc", 0.8713, 0.9918, 0.6535], ["Sc", 0.254, 0.1496, 0.8125], ["N", 0.1358, 0.118, 0.4818], ["Sc", 0.4339, 0.6341, 0.6058], ["O", 0.3846, 0.3246, 0.7251], ["Sc", 0.7728, 0.4215, 0.8086], ["O", 0.4618, 0.9484, 0.8871], ["O", 0.0463, 0.2199, 0.9621], ["O", 0.9971, 0.3167, 0.7159], ["Sc", 0.4484, 0.434, 0.6757], ["Sc", 0.6297, 0.1568, 0.7974], ["O", 0.5999, 0.3521, 0.6632], ["N", 0.884, 0.8644, 0.9737], ["Sc", 0.8311, 0.9038, 0.911], ["O", 0.6415, 0.1722, 0.866], ["Sc", 0.2448, 0.9131, 0.7485], ["Sc", 0.6972, 0.78, 0.8104], ["Sc", 0.0816, 0.1251, 0.9094], ["Sc", 0.9504, 0.8099, 0.7344], ["Sc", 0.6951, 0.4742, 0.6285], ["Sc", 0.5725, 0.3651, 0.8803], ["O", 0.2816, 0.7788, 0.5027], ["O", 0.1565, 0.4941, 0.7192], ["O", 0.9702, 0.2806, 0.8803], ["O", 0.2073, 0.3297, 0.7909], ["Sc", 0.2795, 0.9019, 0.8901], ["Sc", 0.1878, 0.662, 0.5424], ["Sc", 0.6829, 0.6425, 0.5459], ["Sc", 0.3121, 0.3262, 0.916], ["O", 0.3938, 0.3851, 0.8595]]}, "definitions": "The barrier for holes is the channel's valence edge less the insulator's, and that for electrons is the insulator's conduction edge less the channel's. By our own rule, the glass's valence edge passes over one filled level for every 20 anions, which in oxides usually puts it 0.2 to 0.7 eV under the highest, and with nitrogen can put it further. Its conduction edge passes over up to as many empty levels that are spread over fewer than ten atoms.", "run_times": ["r²SCAN and HSE06 on the channel's crystal in our DFT code (8 atoms): 40 s on 16 vCPUs (AMD EPYC).", "melt, quench and vibrations of the glass with PET-MAD, 6 runs (111 atoms): 2,150 to 3,052 s each on 4 vCPUs (AMD EPYC).", "r²SCAN relaxation of the glass in our DFT code, 6 runs (111 atoms): 110 to 564 s each on 16 vCPUs (AMD EPYC).", "levels of the glass in our DFT code, once with HSE06 and twice with dielectric-dependent PBE0, 6 runs (111 atoms): 247 to 531 s each on 16 vCPUs (AMD EPYC).", "melt and quench of the insulator on the channel with PET-MAD, 10 runs (230 atoms): 503 to 1,784 s each on 16 vCPUs (AMD EPYC, Intel Xeon).", "r²SCAN relaxation of the stack in our DFT code, 10 runs (230 atoms): 162 to 500 s each on 16 vCPUs (AMD EPYC, Intel Xeon)."]}